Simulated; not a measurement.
{"formula": "Ba4RhAg", "space_group": "C2/c", "property": "Bader charges", "method": {"name": "r²SCAN+rVV10, with Bader's analysis of the density", "program": "our DFT code", "known_error": "In our tests on over 100 crystals, our DFT code's and VASP's mean charges of an element differed by 0.01 e in the median, and by about 0.3 e at most, in perchlorates, where our DFT code's match a calculation with all the electrons."}, "notes": ["Sites are numbered by element in the order of the structure's list, and are given only where an element's atoms differ by 0.05 e or more.", "A Bader charge is not an oxidation state: in a salt it's usually smaller, and in an alloy it also counts how the atoms share the space.", "Our own script averages the atoms' charges, and gives any maximum of the density on a bond between two like atoms of a non-metal or metalloid to those atoms.", "Electrons between the atoms, as in an electride, count as an atom's unless the density has a maximum there."], "caution": "The crystal's structure or ground state is in some doubt; see the notes after the results.", "structure": {"cell": {"a": 10.261, "b": 15.978, "c": 7.727, "beta": 129.27}, "sites": [["Ba", "8f", 0.1739, 0.2201, 0.1835], ["Ba", "8f", 0.2385, 0.0307, 0.7323], ["Rh", "4e", 0, 0.1033, 0.25], ["Ag", "4e", 0, 0.6254, 0.25]], "relaxed_in": "r²SCAN+rVV10", "starting_structure": "a calculated one from the Alexandria database"}, "values": {"mean_charges_e": {"Ba": 0.89, "Rh": -1.96, "Ag": -1.58}, "charges_of_unlike_sites_e": {"Ba1": 0.82, "Ba2": 0.95}, "mean_basin_volumes_Å3": {"Ba": 37.6, "Rh": 44.3, "Ag": 50.4}}, "ground_state": {"method": "r²SCAN+rVV10", "program": "our DFT code", "energy_above_hull_meV_per_atom": 29, "magnetic_order": "none"}, "notes_on_the_results": {"notes": ["The remaining notes are on the crystal's structure and ground state.", "The crystal's relaxation moved far from the starting structure.", "The crystal's strongest bonds, judged by their lengths, formed layers before its relaxation, and now form a three-dimensional network."]}, "run_times": {"this_property": ["Our DFT code, r²SCAN+rVV10 single point with Bader charges (12 atoms, 192 k-points): 28 s on 16 vCPUs (AMD EPYC)."]}}